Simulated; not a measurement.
{"formula": "Cs2RbPb2Cl7", "space_group": "I4/mmm", "property": "relaxed structure and formation energy", "method": {"name": "r²SCAN+rVV10", "program": "dft"}, "notes": ["A learned potential took the relaxation's first steps, and DFT finished it. No distortion of lower symmetry was looked for, except any that an order of spins or orbitals brings, so the crystal may be unstable against one.", "The values with spin–orbit coupling rest on a further run, with no atom moved. All the others leave it out. In our tests on four compounds of Pb, formation energies lay 0.12 eV per atom below measured enthalpies on average without the coupling, and 0.03 below with it.", "The hull is built from a list of measured and predicted phases of these elements, in the same method. Most of those were relaxed by a learned potential and then loosely by DFT, which in a few left the potential's cell as it was.", "Without spin–orbit coupling, which lowers free atoms of Tl, Pb, Bi and Po, the cohesive energy is too high.", "A label such as Cl1 counts that element's sites, in the structure's order.", "The formation energy is relative to bcc Cs, bcc Rb, fcc Pb and Cl₂ molecules.", "Our list of phases has no other structure of this formula, so none was compared.", "Without spin–orbit coupling, the gap in r²SCAN+rVV10 of a halide of Tl or Pb is typically about 10% too narrow.", "With spin–orbit coupling a gap in r²SCAN+rVV10 is usually too narrow, so it needn't be nearer the real one than the gap without."], "structure": {"cell": {"a": 5.593, "c": 28.097}, "sites": [["Cs", "4e", 0, 0, 0.1791], ["Rb", "2a", 0, 0, 0], ["Pb", "4e", 0, 0, 0.3994], ["Cl", "2b", 0, 0, 0.5], ["Cl", "4e", 0, 0, 0.2988], ["Cl", "8g", 0, 0.5, 0.0926]], "relaxed_in": "r²SCAN+rVV10", "before_relaxation": {"source": "a calculated one from the Alexandria database", "space_group": "I4/mmm", "cell": {"a": 5.714, "c": 28.719}, "sites": [["Cs", "4e", 0, 0, 0.1814], ["Rb", "2a", 0, 0, 0], ["Pb", "4e", 0, 0, 0.3996], ["Cl", "2b", 0, 0, 0.5], ["Cl", "4e", 0, 0, 0.3005], ["Cl", "8g", 0, 0.5, 0.0957]]}}, "values": {"formation_energy_eV_per_atom": -1.864, "energy_above_hull_meV_per_atom": 49, "cohesive_energy_eV_per_atom": 3.35, "band_gap_eV": 2.79, "gap_is_direct": true, "least_direct_gap_eV": 2.79, "density_g_per_cm3": 3.83, "volume_Å3_per_atom": 36.62, "magnetic_order": "none", "formation_energy_with_spin_orbit_eV_per_atom": -1.815, "band_gap_with_spin_orbit_eV": 1.77, "least_direct_gap_with_spin_orbit_eV": 1.77, "dimensions_of_bonding": 3, "is_polar": false, "nearest_neighbours_Å": {"Pb–Cl": 2.81, "Cs–Cl": 3.36, "Rb–Cl": 3.82}, "neighbours": {"Cs": "9 Cl (1 at 3.36, 4 at 3.70 and 4 at 4.00 Å)", "Rb": "12 Cl (8 at 3.82 and 4 at 3.95 Å) [RbCl₁₂ cuboctahedron]", "Pb": "6 Cl (4 at 2.81 and 2 at 2.83 Å) [PbCl₆ octahedron, angles 85 to 95°]", "Cl1": "2 Pb at 2.83 Å (180° apart) and 4 Rb at 3.95 Å", "Cl2": "1 Pb at 2.83 Å and 5 Cs (1 at 3.36 and 4 at 4.00 Å)", "Cl3": "2 Pb at 2.81 Å (171° apart), 2 Cs at 3.70 Å and 2 Rb at 3.82 Å"}, "lowest_mixture_of_other_formulas": [{"formula": "CsPb2Cl5", "space_group": "I4/mcm", "share_of_atoms": 0.444, "formation_energy_eV_per_atom": -1.71, "structure_is_from": "the Materials Project"}, {"formula": "Cs4PbCl6", "space_group": "R-3c", "share_of_atoms": 0.306, "formation_energy_eV_per_atom": -2.113, "structure_is_from": "the Materials Project"}, {"formula": "Rb3PbCl5", "space_group": "Pnma", "share_of_atoms": 0.25, "formation_energy_eV_per_atom": -2.031, "structure_is_from": "the Materials Project"}], "energy_above_that_mixture_meV_per_atom": 49}, "notes_on_the_results": {"notes": ["Through its 6 Cl, Pb shares corners with 5 Pb (Pb–Cl–Pb 171 to 180°). That count leaves out Cs and Rb.", "No moments survive from a start with parallel spins.", "The band gap is direct, at the zone-boundary point k = (0.5, 0.5, 0). Here k is in the reciprocal axes of the conventional cell."], "on_the_method": {"known_error": "On compounds with a large volume per atom in our tests, it missed measured formation enthalpies by 0.06 eV per atom and volumes by 1.7% on average. Its competing phases and elements may have used any of our builds. Put on one zero, their energies agreed within 0.13 meV per atom in nine of ten, but about one magnetic run in fifty ended in another state."}}, "run_times": {"relaxation_and_ground_state": ["The learned potential PET-MAD, first guess at the structure, which DFT may not use (12 atoms): 12 s on 4 vCPUs (AMD EPYC).", "r²SCAN+rVV10 single point, 2 runs (12 atoms, 25 k-points): 6 s and 13 s (spin-polarised) on 4 vCPUs.", "r²SCAN+rVV10 relaxation (12 atoms, 25 k-points, 7 steps): 14 s on 4 vCPUs (Intel Xeon).", "r²SCAN+rVV10 relaxation (12 atoms, 100 k-points, 2 steps): 6 s on 16 vCPUs (Intel Xeon).", "r²SCAN+rVV10 single point with band energies (12 atoms, 25 k-points, bands at 29 k-points): 5 s on 16 vCPUs (AMD EPYC).", "r²SCAN+rVV10 single point with band energies (12 atoms, 25 k-points, bands at 7 k-points): 11 s on 4 vCPUs (Intel Xeon).", "r²SCAN+rVV10+SOC single point with band energies, 2 runs (12 atoms, 25 k-points): 9 s (bands at 6 k-points) and 13 s (with a search for the band edges over many further k-points) on 16 vCPUs (Intel Xeon).", "Together these used 13 vCPU-minutes."]}}